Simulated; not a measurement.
{"formula": "K2TlAcO4", "space_group": "P2/m", "property": "band gap", "method": {"name": "HSE06, without phonons or spin–orbit coupling, but for the values that name the coupling", "program": "dft", "known_error": "In our tests on 56 compounds of Tl, Pb or Bi, HSE06 without spin–orbit coupling missed the measured gap by 0.5 eV on average, and was usually too wide."}, "notes": ["The change that spin–orbit coupling makes to the gap is from HSE06 made self-consistent with it.", "In our tests on 16 gaps under 4 eV, HSE06 with the coupling was 0.2 eV narrower than measured on average, and it can be 1 eV narrower in an ionic crystal.", "Coordinates of k are in the reciprocal axes of the conventional cell."], "structure": {"cell": {"a": 6.168, "b": 3.701, "c": 6.633, "beta": 108.88}, "sites": [["K", "1a", 0, 0, 0], ["K", "1e", 0.5, 0.5, 0], ["Tl", "1f", 0, 0.5, 0.5], ["Ac", "1g", 0.5, 0, 0.5], ["O", "2m", 0.2181, 0, 0.7024], ["O", "2n", 0.2516, 0.5, 0.2974]], "relaxed_in": "r²SCAN", "starting_structure": "a calculated one from the Alexandria database"}, "values": {"band_gap_eV": 1.99, "gap_type": "indirect", "valence_top_at": "zone-boundary point k = (0.5, 0.5, −0.5)", "conduction_bottom_at": "Γ", "least_direct_gap_eV": 2.36, "least_direct_gap_at": "Γ", "band_gap_with_spin_orbit_eV": 1.76, "least_direct_gap_with_spin_orbit_eV": 2.25}, "ground_state": {"method": "r²SCAN", "program": "dft", "energy_above_hull_meV_per_atom": 62, "band_gap_eV": 1.04, "band_gap_with_spin_orbit_eV": 0.87, "magnetic_order": "none"}, "run_times": {"this_property": ["HSE06 single point with band energies, 2 runs (8 atoms): 13 s (45 k-points, bands at 2 k-points) and 24 s (96 k-points, bands at 5 k-points) on 16 vCPUs (Intel Xeon).", "HSE06+SOC single point with band energies (8 atoms, 45 k-points, bands at 2 k-points): 3.1 min on 32 vCPUs (Intel Xeon).", "Together these used 1.8 vCPU-hours."]}}